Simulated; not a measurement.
{"formula": "LaZrIr", "space_group": "P4/nmm", "property": "electric field gradients and quadrupole couplings", "method": {"name": "r²SCAN", "program": "dft", "known_error": "These runs use's own PAW data, which differ from the ground state's."}, "notes": ["The gradients are for atoms at rest. Vzz is the tensor's principal value of largest size. A coupling is the size of eQVzz/h, for the isotope's tabulated quadrupole moment Q (Stone, IAEA, INDC(NDS)-0833, 2021).", "Spin–orbit coupling is left out, which can move the gradients at and beside Ir. In our tests it moved some heavy elements' by next to nothing, and Bi's in Bi₂Se₃ by over half."], "caution": "Some of these results are doubtful; see the notes after them.", "values": {"sites": {"La": {"Vzz_1e21_V_per_m2": 5.93, "asymmetry": 0.0, "isotope": "139La", "quadrupole_coupling_size_MHz": 29.6, "highest_NQR_line_MHz": 6.33}, "Zr": {"Vzz_1e21_V_per_m2": 6.09, "asymmetry": 0.0, "isotope": "91Zr", "quadrupole_coupling_size_MHz": 25.9, "highest_NQR_line_MHz": 7.78}, "Ir": {"Vzz_1e21_V_per_m2": 20.3, "asymmetry": 0.0, "Vzz_axis": "along c (towards a neighbouring La)", "isotope": "191Ir", "quadrupole_coupling_size_MHz": 400, "highest_NQR_line_MHz": 200}}}, "structure": {"origin_choice": 2, "cell": {"a": 4.721, "c": 6.693}, "sites": [["La", "2c", 0.25, 0.25, 0.3776], ["Zr", "2a", 0.75, 0.25, 0], ["Ir", "2c", 0.25, 0.25, 0.8013]], "relaxed_in": "r²SCAN", "starting_structure": "a calculated one from the Open Quantum Materials Database"}, "ground_state": {"method": "r²SCAN", "program": "dft", "energy_above_hull_meV_per_atom": 0, "magnetic_order": "none"}, "notes_on_the_results": {"notes": ["By Löwdin's projections in the DFT code, Ir's d orbitals hold 8.01 electrons, and dxy + dx²−y² − (dxz + dyz)/2 − dz² is −0.05, with z along the axis of Vzz. These counts move charge from anions to cations, so they compare only between sites with like neighbours, and to about 0.03 electron. A positive imbalance makes Vzz more positive, but uneven p orbitals, which aren't counted, often outweigh it.", "The gradient at Ir is less sure than the known error says.", "At La and Zr, a coarser mesh of k-points may change the gradient by up to a quarter, or by 0.04 × 10²¹ V/m² where it is small."]}, "run_times": {"this_property": ["r²SCAN single point with electric field gradients (6 atoms, 2,592 k-points): 73 s on 4 vCPUs (Intel Xeon).", "r²SCAN single point with electric field gradients on a coarser k-mesh as a check (6 atoms, 1,280 k-points): 34 s on 4 vCPUs (Intel Xeon).", "r²SCAN single point (6 atoms, 576 k-points): 19 s on 4 vCPUs (AMD EPYC).", "Together these used 8.4 vCPU-minutes."]}}